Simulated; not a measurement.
{"property": "adsorption energy", "adsorbate": "ReO3Me", "adsorbate_name": "methyltrioxorhenium", "adsorbate_formula": "CH3O3Re", "surface": "bare Cu(111)", "series": ["Adsorption of ReO3Me on the metals, nitrides and oxides that meet in selective deposition, changing the surface"], "definition": "The energy of the slab with one adsorbate, less those of the relaxed clean slab and the free adsorbate, so that a negative one means binding. It has no zero-point, thermal or spin–orbit term.", "method": "Plane-wave PAW DFT, with a dipole correction and Gaussian smearing of 0.2 eV, extrapolated to none. r²SCAN+rVV10 relaxed the slabs at a cutoff of 570 eV with a shifted 2×2 mesh, and their energies are single points with a shifted 4×4 mesh. rev-vdW-DF2 and vdW-DF2 each relaxed the lowest structure and its references again, with no search of its own (so a looser form may be lower in it) and with the slab scaled to its own lattice, at 510 eV (570 for vdW-DF2). The free adsorbate is in a box, at Γ with 0.01 eV of smearing. The DFT code's cutoffs are the middle of a smooth edge, and its single points have its search for lower electronic states. The slab's runs have no spin, and that with the adsorbate was tested for a magnetic state.", "slab": "The slab was cut from the bulk crystal, with 4 atomic layers. The lowest 2 are held at the bulk's places. Its cell has 64 Cu, and one adsorbate on one side, which is 1.14 per nm².", "search": "The learned potential PET-MAD with D3 and another learned potential proposed poses from 240 starts and 48 further moves. DFT took a few steps in 10 trials, and went on to relax 4. The search was for the whole molecule, and didn't look for its reactions, whose products may lie much lower. Starts were put in contact, so a barrier may lie between the gas and a structure here.", "known_errors": "Against 16 measured energies of NH₃ and small organic molecules on Cu, Ag, Au and Pt, r²SCAN+rVV10 failed our check. It missed them by 0.22 eV on average (31% of their mean), always binding too strongly, and changes between like cases by 0.22 eV (42%). The other methods' errors in the energies were 11% in rev-vdW-DF2, 34% in vdW-DF2 and 55% in RPBE (4 cases). None of those adsorbates had Re. Against the RPA on its own structures, on Cu, Ru, Mo and TiN, r²SCAN+rVV10 bound molecules more strongly by 0.42 eV on average (44%, in 38 cases), and atoms and radicals by 0.45 eV (12%, in 17). rev-vdW-DF2 did so by 21% and 13%. In 70 random cases, two searches that were at least as thorough as this one differed by over 0.05 eV in five (by up to 1.2 eV, or about 50%), and in a sixth only one of them found a minimum with the molecule whole. So a lower structure is missed in a few per cent or more. In 25 cases, 1.3 to 2 times the area moved the energy by 0.02 eV on average (1%), and 0.19 at most. On ten metallic faces two more held layers moved CO's and O's energies by 0.06 eV on average (2%), and by 0.13 at most.", "adsorption_energy_eV": {"r²SCAN+rVV10": -1.0, "rev-vdW-DF2": -0.53, "vdW-DF2": -0.17}, "agreement": "The 3 functionals agree on the sign. They span 0.83 eV, or 83% of r²SCAN+rVV10's value.", "in_r²SCAN+rVV10": {"geometry": {"about": "A bond here is a distance within 0.4 Å of the sum of two covalent radii, or 0.3 Å with H.", "binding": "Its Re is bonded to 1 Cu of the surface; 1 of its O is bonded to 3 Cu of the surface; 1 of its O is bonded to 1 Cu of the surface.", "bonds_to_the_surface": {"adsorbate Re (which had bonds to 1 C and 3 O) to surface Cu": {"ang": [2.56], "bond_index_ICOBI": [0.2]}, "adsorbate O (which had bonds to 1 Re) to surface Cu": {"ang": [2.0, 2.0, 2.08, 2.12], "bond_index_ICOBI": [0.16, 0.17, 0.14, 0.12]}}, "height_of_its_lowest_O_over_the_outermost_Cu_ang": 1.38, "its_most_changed_bonds_free_and_adsorbed_ang": {"Re–O": [[1.699, 1.954], [1.699, 1.744], [1.699, 1.689]], "Re–C": [[2.065, 2.09]], "C–H": [[1.091, 1.09], [1.091, 1.091], [1.091, 1.091]]}, "largest_move_in_the_slab_but_for_H_ang": {"Cu": 0.12}, "shortest_distance_to_its_periodic_images_ang": 6.57}, "parts_of_the_energy_eV": {"straining_the_slab": 0.14, "straining_the_adsorbate": 2.02, "joining_the_two_in_those_shapes": -3.16}, "rVV10's_term_within_the_whole_eV": -0.48, "bader_charges_e": {"net_on_the_adsorbate's_atoms": -0.83, "at_its_closest_bonds_before_and_after": {"adsorbate Re (which had bonds to 1 C and 3 O)": [2.65, 2.18], "adsorbate O (which had bonds to 1 Re)": [-0.82, -1.1], "surface Cu": [-0.03, 0.07]}}, "dipole_of_the_free_adsorbate_debye": 3.24, "work_function_clean_and_covered_eV": [4.93, 4.7], "d_band_centre_of_the_clean_site_from_the_fermi_level_eV": {"Cu": -2.6}, "other_relaxed_structures": [{"binding": "3 of its O are each bonded to 1 Cu of the surface.", "closest_bonds": ["adsorbate O (which had bonds to 1 Re) to surface Cu, 2.09 Å", "adsorbate O (which had bonds to 1 Re) to surface Cu, 2.09 Å"], "energy_from_the_same_zero_eV": -0.8}], "structure": {"about": "In Å, from the slab's nearest atom, with z along the outward normal.", "cell_ang": [[10.07, 0.0, 0.0], [-5.035, 8.721, 0.0], [0.0, 0.0, 27.0]], "adsorbate": ["Re -0.73 2.95 2.34", "O 0.07 4.49 2.12", "O 0.09 1.50 1.32", "O -2.25 3.00 3.07", "C 0.30 1.92 3.84", "H 0.13 2.42 4.79", "H 1.36 1.93 3.58", "H -0.04 0.88 3.86"], "nearest_atoms_of_the_slab": ["Cu 0.00 0.00 0.00", "Cu 1.35 2.26 -0.05", "Cu 0.02 4.48 0.04", "Cu -1.32 2.26 -0.06", "Cu 2.56 0.04 -0.10", "Cu 1.28 6.63 -0.08", "Cu -2.54 0.04 -0.10", "Cu 2.56 4.43 -0.09", "Cu -1.25 6.62 -0.08", "Cu -2.53 4.42 -0.08", "Cu -3.79 2.24 -0.07", "Cu 1.28 0.78 -2.09", "Cu 0.02 2.97 -2.07", "Cu -1.23 0.79 -2.08"]}}, "as_the_other_functionals_relaxed_it": {"rev-vdW-DF2": {"lattice_longer_by_percent": 1.3, "bond_from_its_Re_to_Cu_ang": 2.62}, "vdW-DF2": {"lattice_longer_by_percent": 5.4, "binding": "1 of its O is bonded to 3 Cu of the surface, in a hollow with no atom of the next layer beneath it.", "bond_from_its_O_to_Cu_ang": 2.08}}, "orbital_levels_from_the_vacuum_eV": {"about": "An empty level within 1.2 eV of the vacuum is left out.", "r²SCAN+rVV10": {"free_adsorbate": {"highest_filled": -8.38, "lowest_empty": -3.68}}}, "runs_below": "They are those on the slab with its adsorbate, and any that ran out of memory. The references' had like inputs, and are left out with their warnings. The first steps were stopped after six on purpose, which the DFT code can call a failure.", "run_times": ["relaxations with a learned potential, and not DFT (72 atoms): 16 s on one shared H100.", "search for poses with the learned potential PET-MAD-S 1.6.0 and D3 (72 atoms): 1,286 s on 16 vCPUs (AMD EPYC).", "r²SCAN+rVV10 first steps from several poses in the DFT code, 3 runs (72 atoms): 471 to 970 s each on 8 vCPUs (AMD EPYC).", "r²SCAN+rVV10 relaxation, 3 runs (72 atoms): 479 to 933 s each on 8 vCPUs (AMD EPYC).", "r²SCAN+rVV10 single point, 2 runs (72 atoms): 602 to 633 s each on 32 vCPUs (AMD EPYC).", "r²SCAN+rVV10 single point, 3 runs (72 atoms): 438 to 457 s each on 16 vCPUs (AMD EPYC).", "rev-vdW-DF2 relaxation (72 atoms): 310 s on 8 vCPUs (AMD EPYC).", "rev-vdW-DF2 single point (72 atoms): 144 s on 16 vCPUs (AMD EPYC).", "vdW-DF2 relaxation (72 atoms): 700 s on 8 vCPUs (AMD EPYC).", "vdW-DF2 single point (72 atoms): 198 s on 16 vCPUs (AMD EPYC)."]}